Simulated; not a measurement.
{"formula": "SrWON2", "space_group": "P1", "property": "point defect", "of": {"defect": "La on Sr's site", "site": ["Sr", "1a", 0.7432, 0.7678, 0.7451]}, "method": {"name": "r²SCAN supercell at one k-point, searched from several starting structures in PBEsol, corrected for its size, and set against HSE06's band edges", "program": "VASP 6.6.1, with our DFT code for the band edges and the permittivity, and pydefect 0.10.1 for the correction"}, "notes": ["Only the nearest neighbours are listed, so longer bonds may be left out."], "caution": "Some of these results are doubtful; see the notes after them.", "values": {"host_band_gap_eV": 1.41, "stable_charges": [1, 0], "transition_levels": [{"charges": "+1/0", "above_valence_band_eV": 1.4, "below_conduction_band_eV": 0.0, "kind": "shallow donor"}], "formation_energy_with_fermi_level_at_valence_band_top_eV": {"+1": -1.34, "0": 0.06}, "formation_energy_with_fermi_level_in_mid_gap_eV": -0.64, "growth_for_these_energies": {"chemical_potentials_from_elements_at_0_K_eV": {"La": -3.91, "Sr": -2.44}, "in_equilibrium_with": ["solid W₂N₃ from the Materials Project", "solid Sr₃W₂N₆ (structure by analogy)", "solid Sr₂W₂O₃N₃ from our own calculations", "solid LaWN₃ from the Materials Project"]}}, "structure": {"cell": {"a": 5.613, "b": 5.664, "c": 9.802, "alpha": 74.53, "beta": 73.71, "gamma": 60.72}, "sites": [["Sr", "1a", 0, 0, 0], ["Sr", "1a", 0.2345, 0.2729, 0.2445], ["Sr", "1a", 0.4874, 0.5349, 0.4836], ["Sr", "1a", 0.7432, 0.7678, 0.7451], ["W", "1a", 0.1028, 0.1576, 0.6115], ["W", "1a", 0.386, 0.3946, 0.8575], ["W", "1a", 0.6352, 0.6164, 0.1075], ["W", "1a", 0.8409, 0.9211, 0.3731], ["O", "1a", 0.2469, 0.7507, 0.2658], ["O", "1a", 0.2693, 0.1867, 0.7797], ["O", "1a", 0.4949, 0.0039, 0.036], ["O", "1a", 0.773, 0.7159, 0.2675], ["N", "1a", 0.0091, 0.5044, 0.5214], ["N", "1a", 0.2609, 0.7146, 0.7431], ["N", "1a", 0.4762, 0.5272, 0.0013], ["N", "1a", 0.5114, 1.0057, 0.5053], ["N", "1a", 0.7396, 0.2472, 0.2466], ["N", "1a", 0.7596, 0.2258, 0.7665], ["N", "1a", 0.9836, 0.507, 1.0007], ["N", "1a", 0.9972, 0.029, 0.4967]], "relaxed_in": "r²SCAN", "starting_structure": "a calculated one from the Open Quantum Materials Database"}, "ground_state": {"method": "r²SCAN", "program": "our DFT code", "energy_above_hull_meV_per_atom": 0, "magnetic_order": "none"}, "notes_on_the_results": {"notes": ["Charges from +1 to −1 were calculated, in a supercell of 60 atoms whose images lie 9.7 Å apart. There, at one mean-value k-point, away from Γ, VASP relaxed twelve defect structures with PBEsol, and then, with r²SCAN, the best at each charge that the defect held. A relaxation stops, often at its first step in the second functional, once it is predicted to gain under 4 meV more in the first or 8 meV in the second, and that gain is counted. One that runs out of steps may have up to 50 meV left. The size correction (after Kumagai and Oba) uses a static permittivity of 26 to 74 by axis. Of three sites it is on the one that is lowest at a charge of +1, by 0.02 and 0.02 eV in PBEsol. Its other charges were started only there, and on another site its levels may differ. Of the four sites that Sr has, only three were calculated.", "Aligned by the mean electrostatic potential, HSE06's valence-band top lies 0.45 eV below r²SCAN's, and its conduction-band bottom 0.13 eV above r²SCAN's, whose gap is 0.82 eV with the supercell's settings. These values leave out spin–orbit coupling, which narrows the ground state's gap by 0.02 eV. Unless it is said below, a deep level stays put while those edges move, so its depth changes by that edge's shift.", "The level (+1/0) is shallow: no deeper state of its electron was found by a search that began in PBEsol, and a hydrogen-like model with a calculated band mass of 0.61 free-electron masses binds it by under 0.01 eV.", "At a charge of +1, it has 1 O at 2.47 Å and 9 N at 2.57 to 2.95 Å, where Sr had 1 O at 2.56 Å and 9 N at 2.64 to 2.98 Å.", "By these energies the crystal can't form from N₂ and O₂ at 1000 K and 1 bar (−1.03 eV for N and −1.10 eV for O), so the growth that needs the least of those gases is taken, whether or not it is the best.", "Where La has a partly filled d or f shell, its levels are less sure, since r²SCAN misplaces such a shell. At a charge of −1 the extra electrons spread widely from each of the search's usual starting structures that settled in PBEsol, whose conduction band lies too low. A DX centre isn't ruled out.", "With the Fermi level at the valence-band top, the formation energy is 1.81 eV at a charge of −1. By these runs that charge is never stable, and in a larger cell the defect may not keep it.", "With the Fermi level less than 1.34 eV above the valence-band top its energy is below zero, so it would form until it had pushed the Fermi level back.", "The remaining notes are on the crystal's structure and ground state.", "At its size, the gap in r²SCAN is typically 20 to 40% too narrow, by our tests, and can be under half the real one."], "on_the_method": {"known_error": "Twenty donors' levels were 0.15 eV from measured ones on average, but the seven deeper than 0.1 eV were 0.4 off and the worst 1.4; formation energies were 0.5 eV off for Schottky and Frenkel pairs, nearly all in halides, and a like calculation of neutral oxygen vacancies was 0.8 eV off."}}, "run_times": {"this_property": ["Our DFT code, r²SCAN single point (20 atoms, 32 k-points): 16 s on 4 vCPUs (AMD EPYC).", "Our DFT code, HSE06 single point with band energies (20 atoms, 75 k-points, bands at 1 k-point): 3.2 min on 32 vCPUs (AMD EPYC).", "Our DFT code, r²SCAN single point with band energies (20 atoms, 75 k-points, bands at 4 k-points): 12 s on 16 vCPUs (AMD EPYC).", "Our DFT code, r²SCAN DFPT Γ-point phonons, permittivity and Born charges with their ground state (20 atoms, 108 k-points, further k-points of its own for the field's response): 4.7 min on 16 vCPUs (AMD EPYC).", "pydefect, finite-size charge corrections, 12 runs: 2 to 3 s each on 4 vCPUs (Intel Xeon), summing to 26 s.", "Its runs, timed or not, include those on the perfect crystal, and any on an element, but not those behind its hull of competing phases."]}}